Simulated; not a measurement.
{"formula": "LaSc5In3", "space_group": "P-62m", "property": "Bader charges", "method": {"name": "r²SCAN, with Bader's analysis of the density", "program": "our DFT code", "known_error": "In our tests on over 100 crystals, our DFT code's and VASP's mean charges of an element differed by 0.01 e in the median, and by about 0.3 e at most, in perchlorates, where our DFT code's match a calculation with all the electrons."}, "notes": ["Sites are numbered by element in the order of the structure's list, and are given only where an element's atoms differ by 0.05 e or more.", "A Bader charge is not an oxidation state: in a salt it's usually smaller, and in an alloy it also counts how the atoms share the space.", "Our own script averages the atoms' charges, and gives any maximum of the density on a bond between two like atoms of a non-metal or metalloid to those atoms.", "Electrons between the atoms, as in an electride, count as an atom's unless the density has a maximum there."], "caution": "The crystal's structure or ground state is in some doubt; see the notes after the results.", "values": {"mean_charges_e": {"La": 0.53, "Sc": 1.25, "In": -2.26}, "charges_of_unlike_sites_e": {"Sc1": 1.28, "Sc2": 1.28, "Sc3": 1.21, "In1": -2.23, "In2": -2.3}, "mean_basin_volumes_Å3": {"La": 26.2, "Sc": 14.9, "In": 40.0}}, "structure": {"cell": {"a": 8.917, "c": 6.407}, "sites": [["La", "2e", 0, 0, 0.2262], ["Sc", "3f", 0.3362, 0, 0], ["Sc", "3g", 0.6716, 0, 0.5], ["Sc", "4h", "1/3", "2/3", 0.255], ["In", "3f", 0.6557, 0, 0], ["In", "3g", 0.3463, 0, 0.5]], "relaxed_in": "r²SCAN", "starting_structure": "a calculated one from the Alexandria database"}, "ground_state": {"method": "r²SCAN", "program": "our DFT code", "energy_above_hull_meV_per_atom": 50, "magnetic_order": "antiferromagnetic", "kind_of_order_is_decided_in_this_method": false}, "notes_on_the_results": {"notes": ["The remaining notes are on the crystal's structure and ground state.", "The crystal's relaxation began in space group P6_3/mcm with 18 atoms in the primitive cell, and didn't keep that symmetry.", "The magnetic order is undecided, since the lowest states are too close to rank with confidence. DFT often gives a metal weak moments that the real one lacks, so this one's may not be real."]}, "run_times": {"this_property": ["Our DFT code, r²SCAN single point with Bader charges (36 atoms, 144 k-points, spin-polarised): 8.4 min on 16 vCPUs (Intel Xeon)."]}}